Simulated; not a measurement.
{"formula": "Bi2PtIrO8", "space_group": "P2/m", "property": "band gap", "method": {"name": "HSE06, without phonons or spin–orbit coupling", "program": "dft", "known_error": "In our tests HSE06 left no gap in two magnets that are measured to have one of about 1 eV or more."}, "notes": ["The calculation keeps the crystal's symmetry, so it could miss a gap that needs orbitals or charges to order, or atoms to pair.", "Spin–orbit coupling, which is left out, can open a gap in a partly filled 4d or 5d shell.", "An atomic sphere holds only a third to three quarters of a 4d or 5d ion's spin.", "The remaining notes are on the crystal's structure and ground state.", "Without a U, r²SCAN can turn an insulating oxide or halide with moments into a metal.", "The magnetic orders were compared without spin–orbit coupling, which is strong on Ir, and can change which is lowest.", "r²SCAN can give a metal moments that are too large, or that the real one lacks, and can choose the wrong order."], "values": {"band_gap_eV": 0.0, "sizes_of_the_largest_moments_within_atomic_spheres_μB": {"Ir": 0.72, "O": 0.11}}, "structure": {"cell": {"a": 4.864, "b": 6.625, "c": 4.934, "beta": 90.96}, "sites": [["Bi", "2i", 0, 0.2484, 0], ["Pt", "1g", 0.5, 0, 0.5], ["Ir", "1h", 0.5, 0.5, 0.5], ["O", "2m", 0.226, 0, 0.1956], ["O", "2n", 0.2472, 0.5, 0.2047], ["O", "4o", 0.3125, 0.2533, 0.6527]], "relaxed_in": "r²SCAN", "starting_structure": "a calculated one from the Alexandria database"}, "ground_state": {"method": "r²SCAN", "program": "dft", "energy_above_hull_meV_per_atom": 124, "band_gap_eV": 0.0, "band_gap_with_spin_orbit_eV": 0.0, "magnetic_order": "antiferromagnetic"}, "run_times": {"this_property": ["HSE06 single point with band energies (24 atoms, 48 k-points, bands at 9 k-points, spin-polarised): 10 min on 16 vCPUs (Intel Xeon).", "HSE06 single point with band energies (24 atoms, 48 k-points, bands at 9 k-points, spin-polarised): 1.9 min on 32 vCPUs (AMD EPYC).", "PBEsol+U single point, 5 runs (24 atoms, 12 k-points, spin-polarised): 23 to 75 s each on 4 vCPUs (Intel Xeon), summing to 3.0 min.", "PBEsol+U search for the lowest filling of the orbitals (24 atoms, 12 k-points, spin-polarised, light settings): 98 s on 4 vCPUs (Intel Xeon).", "Together these used 4.0 vCPU-hours."]}}